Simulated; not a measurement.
{"formula": "BiOI", "space_group": "P4/nmm", "property": "the electronic and static permittivities, Born charges and optical vibrations at Γ", "method": {"name": "the dielectric response, starting from the crystal as relaxed in RPBE", "program": "our DFT code", "run_in": "RPBE", "as_run": ["Our DFT code calculated the response to a field and the vibrations at Γ by perturbation theory in RPBE, for the relaxed crystal."], "by_quantity": ["birefringence: RPBE, of the electrons alone, at long wavelengths; in size", "refractive index: RPBE, of the electrons alone, at long wavelengths"], "in_general": "Perturbation theory gives the electronic permittivity and, except in most magnets, the Born charges. Where it can't take the ground state's functional, another stands in. Harmonic vibrations give the ions' part. Against measurements, r²SCAN's electronic permittivity was typically 5% off (HSE06's 2%), at worst 31% high or 66% low, and the top frequency 3%. Across 120 crystals, r²SCAN's static permittivity was typically 4% off below 20, and 21% above. Our DFT code gives the electrons' response and force constants. A repeat uses VASP. Our own scripts take slopes where runs give only forces or Berry phases, impose symmetry and sum rules, find the modes, and apply Gonze and Lee's formulas."}, "notes": ["Our DFT code calculated the response to a field and the vibrations at Γ by perturbation theory in RPBE, for the relaxed crystal."], "caution": "Some of these results are doubtful; see the notes after them.", "values": {"electronic_permittivity": 5.66, "static_permittivity": 132.9, "refractive_index": 2.379, "birefringence": 0.829, "lowest_optical_vibration_at_Γ_in_cm⁻¹": 23, "highest_vibration_at_Γ_without_the_longitudinal_shift_in_cm⁻¹": 433, "highest_vibration_at_Γ_with_the_longitudinal_shift_in_cm⁻¹": 452}, "structure": {"origin_choice": 2, "cell": {"a": 4.072, "c": 11.505}, "sites": [["Bi", "2c", 0.25, 0.25, 0.1079], ["O", "2a", 0.75, 0.25, 0], ["I", "2c", 0.25, 0.25, 0.7261]], "relaxed_in": "RPBE", "starting_structure": "a measured one from the Crystallography Open Database"}, "notes_on_the_results": {"notes": ["Electronic permittivity ε∞, with the ions held: 6.88 in the plane of a and b and 3.22 along c, with a mean of 5.66. Well below the gap and above the vibrations, the mean gives a refractive index of 2.379, and the birefringence is 0.829, with the lower index for a field along c.", "Born charges in e, as means over directions: Bi +4.54 (principal values +1.77, +5.92 and +5.92), O −2.94 (principal values −3.79, −3.79 and −1.22), I −1.60 (principal values −2.13, −2.13 and −0.55).", "Static permittivity, with the ions free and the cell held: 197 in the plane of a and b and 3.84 along c, with a mean of 133. Of the 127 that the ions add to the mean, 120 comes from the vibration at 23 cm⁻¹ (kinetic energy 61% I and 39% Bi). The polar vibrations' mean frequency, weighted by what each adds and taken over inverse squares, is 24 cm⁻¹.", "Optical vibrations at Γ, without the longitudinal shift, in cm⁻¹: 23* (×2), 29 (×2), 55 (×2), 74, 94*, 143, 216* (×2), 330, 369 (×2), 433*. Those marked * are infrared-active. The lowest one's kinetic energy is 61% I and 39% Bi, and the highest one's 94% O. With the field that a long polar wave brings, the highest frequency in any direction is 452 cm⁻¹."], "on_the_method": {"caveats": ["Its layers, chains or molecules are all but unbound in this functional, so its volume probably depends on where the relaxation stopped."]}}, "run_times": {"this_calculation": ["Our DFT code, RPBE DFPT Γ-point phonons, permittivity and Born charges with their ground state (6 atoms, 100 k-points, further k-points of its own for the field's response): 64 s on 4 vCPUs (AMD EPYC).", "Our DFT code, RPBE DFPT Γ-point phonons with their ground state (6 atoms, 324 k-points): 16 s on 16 vCPUs (AMD EPYC).", "Together these used 8.5 vCPU-minutes."]}}